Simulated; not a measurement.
{"formula": "WC", "space_group": "P-6m2", "property": "the elastic constants, and the bulk, shear and Young's moduli", "method": {"name": "small strains, starting from the crystal as relaxed in BLYP", "program": "our DFT code", "run_in": "BLYP", "as_run": ["Our DFT code strained the relaxed crystal, in BLYP."], "in_general": "The cell is strained slightly along each independent direction, its atoms are relaxed, and the elastic constants are read from the stresses, in the ground state's own method and magnetic order. The moduli are Hill's means for a dense polycrystal at 0 K. They say how a perfect crystal gives at first, and nothing of when it yields or breaks. Our DFT code, VASP or ABINIT gives the forces and stresses, and our own scripts fit the constants to them. Outside our DFT code they also relax the atoms, and they correct VASP's stress for its cutoff."}, "notes": ["Our DFT code strained the relaxed crystal, in BLYP."], "structure": {"cell": {"a": 2.959, "c": 2.872}, "sites": [["W", "1a", 0, 0, 0], ["C", "1d", "1/3", "2/3", 0.5]], "relaxed_in": "BLYP", "starting_structure": "a measured one from the Crystallography Open Database"}, "values": {"bulk_modulus_in_GPa": 350, "shear_modulus_in_GPa": 253, "Young's_modulus_in_GPa": 611}, "notes_on_the_results": {"notes": ["Elastic constants in GPa (atoms relaxed under strains of about 2%, x along a and y in the plane of a and b): C₁₁ = 636, C₁₂ = 207, C₁₃ = 152, C₃₃ = 871, C₄₄ = 261.", "A polycrystal, by Hill's mean: bulk modulus 350 GPa, shear modulus 253 GPa, Young's modulus 611 GPa, Poisson's ratio 0.21."]}, "run_times": {"this_calculation": ["Our DFT code, BLYP relaxation in a fixed cell for the elastic constants, 2 runs (2 atoms, 28×28×28 k-mesh, 1 step): 21 to 22 s each on 4 vCPUs (Intel Xeon).", "Our DFT code, BLYP relaxation in a fixed cell for the elastic constants, 2 runs (2 atoms, 28×28×28 k-mesh, 4 steps): 28 s to 2.2 min each on 16 vCPUs (Intel Xeon).", "Together these used 46 vCPU-minutes."]}}